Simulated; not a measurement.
{"fragment": "H", "formula": "H", "covered_by": "Si*, 6 in the cell, or 5.4 a nm²", "face": "Mo(321)", "about": "Part of a network of reactions for the thermal atomic layer deposition of Mo on itself. The slab was cut from the crystal at rev-vdW-DF2's lattice (a = 3.149 Å), and is 8.2 Å thick, with its lowest 45% of atoms held. It has narrow (110) terraces, between close-packed steps. In rev-vdW-DF2's tests of this slab with Cl, CO and an adatom, a finer k-mesh than the energies' moved an energy of adsorption by up to 0.02 eV (0.9%), a wider cell (where the site was the same) by 0.010 eV (0.5%), and more held layers by 0.007 eV (0.4%), where the percentages are of those energies' mean size.", "method": "Plane-wave PAW DFT in our DFT code. rev-vdW-DF2 made the structures and vibrations, from starts that learned potentials proposed, and r²SCAN+rVV10, optB88-vdW and RPBE are single points on those structures. optB88-vdW is close kin to rev-vdW-DF2, so their agreement shows little. RPBE has no dispersion, so it binds large fragments too weakly, to the slab and to each other. A star marks what is adsorbed. Energies are electronic, with no zero-point energy unless they say so. PET-MAD ran with D3 dispersion. The slab is Mo66, with its lowest 30 atoms held, in a cell of 1.11 nm² by 22.5 Å, with a dipole correction. Its k-mesh is 2×2 shifted for structures and 3×3 for energies, which are extrapolated from a Gaussian smearing of 0.2 eV. Each energy had a search for lower electronic states. rev-vdW-DF2's also tested for a magnet, and the other methods have spin only where it found one. In a bond or a structure the slab's atoms are marked (s) and the layer's (l), and z is from the slab's highest atom under the layer alone. Atoms count as bonded within 1.22 times the sum of their covalent radii plus 0.1 Å, and hollows of different stacking aren't told apart. Wavenumbers are with the slab held still, so by the reduced mass the stretch of a bond to one of its atoms is too low, by up to about half where that atom is much the lighter. The layer is held still too, so the stretch of a heavy atom's bond to one of its light atoms can be several times too low. The layer serves as the surface. Its atoms stay near their places in the lowest arrangement found in which all touch the slab, and none of the slab's moves by over about 1.8 Å. Each energy is taken against that layer alone. Whatever the equation names is added to the whole layer. Whether such a layer would form, or last at a process's temperature, isn't tested here.", "the_layer_alone_in_rev-vdW-DF2": {"copies_by_their_bonds": {"Si to 6 Mo": 6}, "contacts_of_bonding_length_between_copies": {"Si–Si": 6}}, "known_errors": ["Against 9 binding energies of H, O and small molecules on Ru, Rh and Ir, derived from measurements, the mean absolute error was 0.33 eV (29% of the mean size) in rev-vdW-DF2, 0.49 (43%) in r²SCAN+rVV10, 0.33 (29%) in optB88-vdW and 0.29 (25%) in RPBE. In rev-vdW-DF2, all of them were too strong. RPBE's error is mostly that of NH₃ and two alkanes, which it binds too weakly or not at all. In rev-vdW-DF2, 7 differences between them of over 0.2 eV (0.61 on average) were 25% off, and 100% had the right sign. So rev-vdW-DF2 missed our pass mark (0.2 eV and 25%, with differences under 50% off and 85% right in sign). Trends between faces are barely tested. No measured case had a halogen, a precursor or a large ligand, or was on Mo or a compound.", "That check is of clean faces. Among spectators only two values were checked, water's binding among O on Ru and CO's barrier to burning among O on Rh (with 0.44 of a layer, against the measured 0.5), and the mean absolute error was 0.18 eV (20% of the mean size) in rev-vdW-DF2, 0.33 (37%) in r²SCAN+rVV10, 0.18 (21%) in optB88-vdW and 0.27 (30%) in RPBE. These are too few for a pass.", "A lower arrangement may exist. A fragment that is no step's reactant has seldom had such a start.", "Of 161 random states and tops on covered faces, a search twice as long from another seed found one lower by over 0.1 eV for 29 (18%), by 1.12 eV at most, and only a higher one for 25. It found one for 1 of the 2 that had none.", "In 14 random cases with no spin in the narrower cells, VASP's r²SCAN+rVV10 gave the saddles' heights over their two ends within 0.008 eV of this program's on average (1.0% of their mean size), and 0.04 eV at worst."], "search": "The learned potential PET-MAD relaxed 32 starts. Another learned potential relaxed the lowest again, with more starts. DFT relaxed 2 of the proposed structures.", "reaction": "0.5 H2(g) → H*", "its_energy_eV": {"covered": {"rev-vdW-DF2": -0.65, "r²SCAN+rVV10": -0.76, "optB88-vdW": -0.61, "RPBE": -0.51, "range": "0.25 eV, 40% of their mean size (0.15 eV without RPBE)", "signs": "agree"}, "clean": {"rev-vdW-DF2": -0.77, "r²SCAN+rVV10": -0.9, "optB88-vdW": -0.75, "RPBE": -0.69}}, "rise_from_the_clean_face_eV": {"rev-vdW-DF2": 0.11, "r²SCAN+rVV10": 0.13, "optB88-vdW": 0.14, "RPBE": 0.18, "range": "0.07 eV, 50% of their mean size (0.03 eV without RPBE)", "signs": "agree"}, "in_rev-vdW-DF2": {"bonded": "H to 3 Mo", "bonded_on_the_clean_face": "H to 2 Mo", "bonds_to_the_slab_Å": {"H1–Mo(s)": [1.94, 2.01, 2.03]}, "bader_charge_e": -0.44, "work_function_eV": {"the_layer_alone": 4.76, "with_it": 4.76}, "wavenumbers_cm-1": "821 871 1136", "structure_Å": "H1 0.00 0.00 0.80; Mo(s) -1.19 -0.72 -0.65; Mo(s) -0.15 1.77 0.02; Mo(s) 1.87 -0.13 0.02"}, "run_times": ["a search for a fragment's layers with the learned potential PET-MAD (92 atoms): 1,812 s on 16 vCPUs (AMD EPYC).", "anneals by molecular dynamics, and relaxations with a learned potential, and not DFT (72 atoms): 118 s on one shared H100.", "relaxations with a learned potential, and not DFT, 2 runs (72 to 73 atoms): 1 to 2 s each on one shared H100.", "rev-vdW-DF2 relaxation of a slab in our DFT code, 4 runs (72 to 73 atoms): 57 to 80 s each on 16 vCPUs (AMD EPYC, Intel Xeon).", "rev-vdW-DF2 single point on a slab in our DFT code, with a search for lower electronic states, 4 runs (72 to 73 atoms): 27 to 486 s each on 16 vCPUs (AMD EPYC).", "a search for a fragment's poses with the learned potential PET-MAD (73 atoms): 61 s on 16 vCPUs (Intel Xeon).", "r²SCAN+rVV10 single point on a slab in our DFT code, with a search for lower electronic states, 2 runs (72 to 73 atoms): 119 to 194 s each on 16 vCPUs (AMD EPYC).", "optB88-vdW single point on a slab in our DFT code, with a search for lower electronic states, 2 runs (72 to 73 atoms): 47 to 56 s each on 16 vCPUs (AMD EPYC, Intel Xeon).", "RPBE single point on a slab in our DFT code, with a search for lower electronic states, 2 runs (72 to 73 atoms): 32 to 56 s each on 16 vCPUs (AMD EPYC, Intel Xeon).", "rev-vdW-DF2 force constants of an adsorbate by finite differences in our DFT code (73 atoms): 277 s on 16 vCPUs (Intel Xeon)."]}